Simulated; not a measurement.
{"series": "Atoms on a site of Se, beside a vacancy on a site of Se in the same plane of atoms, in monolayer GaSe", "what_changes": "what is put in", "about": "These values are gathered from the members' own records, and the series may have further members that aren't given here. A pair of members is compared in the methods that have both. The methods disagree on it if two put it in opposite orders, each by more than any stated margin, and it's otherwise too close to tell if one is within that margin. Signs are counted likewise. A percentage is null where the mean size is within the margin. Agreement between methods doesn't show that they're right.", "quantities": [{"quantity": "the neutral defect's formation energy, with every element from its own phase, in eV", "methods_and_checks": ["Plane-wave DFT, of single defects or pairs in free-standing monolayers, in cells of 72 to 252 sites at Γ, with no spin–orbit coupling. Each charge's lowest shape and spin was searched for, and charged cells are corrected to a lone defect. HSE06, r²SCAN+rVV10 and rev-vdW-DF2 are relaxed on their own lattices. The screened hybrid, whose exact exchange follows the sheet's screening, is a single point on HSE06's structure. X_Y is X on a site of Y, v a vacancy, ad an adatom and i an interstitial. The levels missed their lab check, by about 15% of the gap against 12 that were measured on substrates, and ordered those no better than chance. HSE06's type of doping was right in 24 of 26 cases. No formation energy was checked against a measurement."], "members": [{"member": "v_Se–v_Se", "HSE06": 5.74, "r²SCAN+rVV10": 5.66, "rev-vdW-DF2": 4.78}, {"member": "Ga_Se–v_Se", "HSE06": 5.71, "r²SCAN+rVV10": 5.6, "rev-vdW-DF2": 4.81}], "agreement": {"margin": 0.1, "all methods": {"on_each_member's_sign": {"agree": 2, "disagree": 0}, "on_each_pair's_order": {"agree": 0, "disagree": 0, "too_close_to_tell": 1}}, "r²SCAN+rVV10 against HSE06": {"on_each_member's_sign": {"agree": 2, "disagree": 0}, "on_each_pair's_order": {"agree": 0, "disagree": 0, "too_close_to_tell": 1}, "mean_difference": -0.095, "mean_absolute_difference_as_percent_of_the_mean_size": 1.7, "mean_absolute_difference_in_changes_between_members_as_percent_of_their_mean_size": null}, "rev-vdW-DF2 against HSE06": {"on_each_member's_sign": {"agree": 2, "disagree": 0}, "on_each_pair's_order": {"agree": 0, "disagree": 0, "too_close_to_tell": 1}, "mean_difference": -0.93, "mean_absolute_difference_as_percent_of_the_mean_size": 16.2, "mean_absolute_difference_in_changes_between_members_as_percent_of_their_mean_size": null}}}, {"quantity": "the (+1/0) level, in eV above the middle of each method's own gap", "methods_and_checks": ["Plane-wave DFT, of single defects or pairs in free-standing monolayers, in cells of 72 to 252 sites at Γ, with no spin–orbit coupling. Each charge's lowest shape and spin was searched for, and charged cells are corrected to a lone defect. HSE06, r²SCAN+rVV10 and rev-vdW-DF2 are relaxed on their own lattices. The screened hybrid, whose exact exchange follows the sheet's screening, is a single point on HSE06's structure. X_Y is X on a site of Y, v a vacancy, ad an adatom and i an interstitial. The levels missed their lab check, by about 15% of the gap against 12 that were measured on substrates, and ordered those no better than chance. HSE06's type of doping was right in 24 of 26 cases. No formation energy was checked against a measurement."], "members": [{"member": "v_Se–v_Se", "note": "HSE06's gap is 2.85 eV.", "HSE06": -0.9, "screened hybrid": -0.89, "r²SCAN+rVV10": -1.09, "rev-vdW-DF2": -0.84}, {"member": "Ga_Se–v_Se", "note": "HSE06's gap is 2.85 eV.", "HSE06": -0.69, "screened hybrid": -0.81, "r²SCAN+rVV10": -0.84, "rev-vdW-DF2": -0.48}], "agreement": {"margin": 0.1, "all methods": {"on_each_member's_sign": {"agree": 2, "disagree": 0}, "on_each_pair's_order": {"agree": 0, "disagree": 0, "too_close_to_tell": 1}}, "screened hybrid against HSE06": {"on_each_member's_sign": {"agree": 2, "disagree": 0}, "on_each_pair's_order": {"agree": 0, "disagree": 0, "too_close_to_tell": 1}, "mean_difference": -0.055, "mean_absolute_difference_as_percent_of_the_mean_size": 8.2, "mean_absolute_difference_in_changes_between_members_as_percent_of_their_mean_size": 61.9}, "r²SCAN+rVV10 against HSE06": {"on_each_member's_sign": {"agree": 2, "disagree": 0}, "on_each_pair's_order": {"agree": 1, "disagree": 0}, "mean_difference": -0.17, "mean_absolute_difference_as_percent_of_the_mean_size": 21.4, "mean_absolute_difference_in_changes_between_members_as_percent_of_their_mean_size": 19.0}, "rev-vdW-DF2 against HSE06": {"on_each_member's_sign": {"agree": 2, "disagree": 0}, "on_each_pair's_order": {"agree": 1, "disagree": 0}, "mean_difference": 0.135, "mean_absolute_difference_as_percent_of_the_mean_size": 17.0, "mean_absolute_difference_in_changes_between_members_as_percent_of_their_mean_size": 71.4}}}, {"quantity": "the (0/-1) level, in eV above the middle of each method's own gap", "methods_and_checks": ["Plane-wave DFT, of single defects or pairs in free-standing monolayers, in cells of 72 to 252 sites at Γ, with no spin–orbit coupling. Each charge's lowest shape and spin was searched for, and charged cells are corrected to a lone defect. HSE06, r²SCAN+rVV10 and rev-vdW-DF2 are relaxed on their own lattices. The screened hybrid, whose exact exchange follows the sheet's screening, is a single point on HSE06's structure. X_Y is X on a site of Y, v a vacancy, ad an adatom and i an interstitial. The levels missed their lab check, by about 15% of the gap against 12 that were measured on substrates, and ordered those no better than chance. HSE06's type of doping was right in 24 of 26 cases. No formation energy was checked against a measurement."], "members": [{"member": "v_Se–v_Se", "note": "HSE06's gap is 2.85 eV.", "HSE06": 0.28, "screened hybrid": 0.2, "r²SCAN+rVV10": 0.11, "rev-vdW-DF2": 0.41}, {"member": "Ga_Se–v_Se", "note": "HSE06's gap is 2.85 eV. At the charge -1, r²SCAN+rVV10 has another shape or spin than HSE06, and rev-vdW-DF2 starts from that.", "HSE06": 0.2, "screened hybrid": 0.17, "r²SCAN+rVV10": 0.12, "rev-vdW-DF2": 0.32}], "agreement": {"margin": 0.1, "all methods": {"on_each_member's_sign": {"agree": 2, "disagree": 0}, "on_each_pair's_order": {"agree": 0, "disagree": 0, "too_close_to_tell": 1}}, "screened hybrid against HSE06": {"on_each_member's_sign": {"agree": 2, "disagree": 0}, "on_each_pair's_order": {"agree": 0, "disagree": 0, "too_close_to_tell": 1}, "mean_difference": -0.055, "mean_absolute_difference_as_percent_of_the_mean_size": 22.9, "mean_absolute_difference_in_changes_between_members_as_percent_of_their_mean_size": null}, "r²SCAN+rVV10 against HSE06": {"on_each_member's_sign": {"agree": 2, "disagree": 0}, "on_each_pair's_order": {"agree": 0, "disagree": 0, "too_close_to_tell": 1}, "mean_difference": -0.125, "mean_absolute_difference_as_percent_of_the_mean_size": 52.1, "mean_absolute_difference_in_changes_between_members_as_percent_of_their_mean_size": null}, "rev-vdW-DF2 against HSE06": {"on_each_member's_sign": {"agree": 2, "disagree": 0}, "on_each_pair's_order": {"agree": 0, "disagree": 0, "too_close_to_tell": 1}, "mean_difference": 0.125, "mean_absolute_difference_as_percent_of_the_mean_size": 52.1, "mean_absolute_difference_in_changes_between_members_as_percent_of_their_mean_size": null}}}]}